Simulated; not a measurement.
{"formula": "Pd3Bi2Se2", "space_group": "C2/m", "property": "Seebeck coefficient against doping and temperature", "of": {"carriers": "electrons"}, "method": {"name": "Boltzmann equation at a constant relaxation time, on r²SCAN's bands with spin–orbit coupling", "program": "The DFT code and BoltzTraP2 26.3.1", "known_error": "In our tests on six undoped semimetals at 300 K, it had the wrong sign in four, and missed the measured coefficients by 9 to 177 μV/K. In later tests with the DFT code on ScAs and WSi₂, whose bands overlap by over 1 eV, it had the right signs, and missed their small coefficients by up to 7 μV/K. Our only test on a doped crystal whose bands overlap by over 0.1 eV in r²SCAN was Cu₃SbSe₄, which is really a semiconductor, and there it missed measured coefficients by up to 340 μV/K."}, "notes": ["Each mass is that of one parabolic band with as many electrons and the same conductivity or Seebeck coefficient. Those are of the electrons alone, and count the undoped crystal's own among them.", "The values without an axis are for grains of all orientations side by side. In so low a symmetry the axes are the conductivity's principal ones, which are found anew at each doping and temperature.", "While one sign of carrier conducts, the coefficient depends on how the relaxation time changes with energy, and not on its length. The second set of values has scattering in proportion to the density of states, which in doped crystals missed measurements by more, nearly always falling short, and sometimes had the wrong sign. Among undoped semimetals it had the measured sign in CoSi, NbP, NbAs, TaAs and ScAs, but on r²SCAN's bands not in Fe₂VAl.", "Doping only moves the Fermi level in the static crystal's bands, which is crude at 10²¹ per cm³. Phonon drag and polarons are left out, and whether the crystal can be so doped or so heated isn't calculated."], "caution": "Some of these results are doubtful; see the notes after them.", "structure": {"cell": {"a": 11.885, "b": 8.524, "c": 8.476, "beta": 133.36}, "sites": [["Pd", "4e", 0.25, 0.25, 0], ["Pd", "4g", 0, 0.2143, 0], ["Pd", "4i", 0.4702, 0, 0.6887], ["Bi", "4i", 0.2502, 0, 0.2366], ["Bi", "4i", 0.2975, 0, 0.8149], ["Se", "8j", 0.0294, 0.211, 0.3176]], "relaxed_in": "r²SCAN", "starting_structure": "a calculated one from the Materials Project"}, "values": {"net_doping_per_cm3": [1e+18, 1e+19, 1e+20, 1e+21], "seebeck_coefficient_microvolt_per_K": {"300 K": [-6, -6, -6, -1], "600 K": [-11, -11, -10, -3], "900 K": [-13, -13, -13, -6]}, "seebeck_coefficient_with_scattering_by_density_of_states_microvolt_per_K": {"300 K": [-4, -4, -4, 1], "600 K": [-5, -5, -5, 1], "900 K": [-6, -5, -5, 1]}, "seebeck_coefficient_by_axis_microvolt_per_K": {"best conducting": {"300 K": [-7, -7, -7, -1], "600 K": [-13, -13, -12, -2], "900 K": [-17, -16, -15, -6]}, "second": {"300 K": [-7, -7, -7, -1], "600 K": [-13, -13, -12, -5], "900 K": [-17, -17, -16, -9]}, "third": {"300 K": [-3, -3, -3, -2], "600 K": [-3, -3, -3, -3], "900 K": [-3, -3, -3, -3]}}, "conductivity_over_relaxation_time_1e18_per_ohm_m_s": {"300 K": [160, 160, 160, 170], "600 K": [160, 160, 160, 170], "900 K": [160, 160, 160, 160]}, "conductivity_over_relaxation_time_by_axis_1e18_per_ohm_m_s": {"best conducting": {"300 K": [220, 220, 220, 230], "600 K": [210, 210, 210, 220], "900 K": [200, 200, 200, 210]}, "second": {"300 K": [150, 150, 160, 160], "600 K": [150, 150, 150, 160], "900 K": [140, 140, 140, 150]}, "third": {"300 K": [120, 120, 120, 120], "600 K": [120, 120, 120, 120], "900 K": [120, 120, 120, 120]}}, "undoped_seebeck_coefficient_microvolt_per_K": {"300 K": -6, "600 K": -11, "900 K": -13}, "undoped_seebeck_coefficient_with_scattering_by_density_of_states_microvolt_per_K": {"300 K": -4, "600 K": -5, "900 K": -6}, "undoped_seebeck_coefficient_by_axis_microvolt_per_K": {"best conducting": {"300 K": -7, "600 K": -13, "900 K": -17}, "second": {"300 K": -7, "600 K": -13, "900 K": -17}, "third": {"300 K": -3, "600 K": -3, "900 K": -3}}, "undoped_conductivity_over_relaxation_time_1e18_per_ohm_m_s": {"300 K": 160, "600 K": 160, "900 K": 160}, "undoped_conductivity_over_relaxation_time_by_axis_1e18_per_ohm_m_s": {"best conducting": {"300 K": 220, "600 K": 210, "900 K": 200}, "second": {"300 K": 150, "600 K": 150, "900 K": 140}, "third": {"300 K": 120, "600 K": 120, "900 K": 120}}, "undoped_carriers_of_each_sign_per_cm3": {"300 K": 1.5e+21, "600 K": 1.5e+21, "900 K": 1.6e+21}, "fermi_level_above_the_conduction_band_bottom_eV": {"300 K": [0.39, 0.39, 0.4, 0.46], "600 K": [0.39, 0.39, 0.4, 0.46], "900 K": [0.39, 0.39, 0.4, 0.46]}, "conductivity_mass_in_electron_masses": {"300 K": [0.48, 0.48, 0.49, 0.57], "600 K": [0.52, 0.52, 0.53, 0.61], "900 K": [0.58, 0.58, 0.59, 0.67]}, "seebeck_mass_in_electron_masses": {"300 K": [1.1, 1.1, 1.1, 0.8], "600 K": [1.0, 1.0, 1.0, 0.82], "900 K": [0.97, 0.97, 0.96, 0.83]}, "highest_power_factor_over_relaxation_time_1e10_W_per_m_K2_s": {"300 K": 0.66, "600 K": 1.8, "900 K": 2.7}, "doping_at_that_power_factor_per_cm3": {"300 K": 1e+17, "600 K": 1e+17, "900 K": 1e+17}, "seebeck_coefficient_at_that_power_factor_microvolt_per_K": {"300 K": -6, "600 K": -11, "900 K": -13}, "overlap_of_these_bands_eV": 1.32}, "ground_state": {"method": "r²SCAN", "program": "dft", "energy_above_hull_meV_per_atom": 0, "magnetic_order": "none"}, "notes_on_the_results": {"notes": ["The undoped crystal's own electrons and holes change the coefficient by 10 μV/K or more up to 10²¹ per cm³ at 300 K, up to 10²¹ at 600 K and up to 10²¹ at 900 K, and the second set's often at heavier doping and lower temperature too. Those values hang on the overlap, and on giving electrons and holes the same relaxation time. r²SCAN can close a real gap. HSE06 gives these bands no gap.", "The bands have an overlap of 1.32 eV, against an overlap of 1.35 eV without spin–orbit coupling. A narrow gap or an overlap can change much with the method, and these results with it.", "Within 0.3 eV of their bottom, the conduction bands have minima at the zone-boundary point k = (1, 0, 0) (one valley), at the zone-boundary point k = (0, 0, 0.5) (one valley, 0.08 eV higher) and at a point near k = (0.47, 0.4, −0.53) (4 valleys, 0.12 eV higher). Here k is in the reciprocal axes of the conventional cell. Valleys with a barrier of under 15 meV between them count as one.", "BoltzTraP2 interpolated the bands from 811 k-points that symmetry leaves distinct, and misses further points in and around the overlap by about 8 meV.", "If the real crystal has a gap, even HSE06 may leave it too narrow or closed, since the structure was relaxed without one, which can move the bonds that set it.", "The undoped values hang on the overlap, and the coefficient above all on the assumption that electrons and holes have the same relaxation time.", "The highest power factor is sought among the dopings of 10¹⁷ to 10²¹ per cm³ that give the coefficient the carriers' own sign, and leave the Fermi level within 0.5 eV of the overlap. At 300, 600 and 900 K it is still rising at one of those limits. At 300, 600 and 900 K its coefficient is under 100 μV/K in size, so the carriers' own conduction of heat would leave a poor thermoelectric."]}, "run_times": {"this_property": ["r²SCAN+SOC single point with band energies, 7 runs (14 atoms, 180 k-points): from 56 s (bands at 39 k-points) to 2.0 min (bands at 136 k-points) on 16 vCPUs (AMD EPYC), summing to 12 min.", "BoltzTraP2, band interpolation and Boltzmann transport (14 atoms, 16 bands, 811 irreducible k-points): 26 s on 4 vCPUs (AMD EPYC).", "BoltzTraP2, band interpolation and search for valleys (14 atoms, 16 bands, 811 irreducible k-points): 20 s on 4 vCPUs (AMD EPYC).", "Together these used 3.2 vCPU-hours."]}}